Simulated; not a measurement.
{"formula": "K2BiF5", "space_group": "Pnma", "property": "orbital make-up of the electronic states", "method": {"name": "r²SCAN, with Löwdin's projections of the states", "program": "our DFT code", "known_error": "In our tests on 61 crystals, our DFT code and VASP agreed within 0.05 eV on a centre and 1 point on a share nine times in ten, but another choice of orbitals often changes a share by 10 to 60% of itself, and typically moves a centre by 0.1 eV, or by 0.3 for an early metal's d and 0.7 for a metal's p."}, "notes": ["Our DFT code projects the states on free atoms' orbitals, made orthogonal by Löwdin's method, and our own script averages over energy, so counts and shares are approximate.", "A shell's centre is the mean energy of the middle 80% of its filled states, over all its element's atoms, and its marks are the means around their 10% and 90% points. Its count includes its share of the bonds, so a formally empty shell has one too.", "What a shell has below the lowest energy that is counted, as in the 2s bands of N, O and F, is left out, so its count can be short.", "Energies are from the valence-band top, and states are counted down to −12 eV, or −17 for K 3p and Bi 6s. A shell may have gaps between its marks, so its centre is a mean and needn't be a level. Weight in a distant band can pull a mark far out, and the centre too.", "The shares of the highest filled and the lowest empty state are means over any states that are degenerate with them. Those within 0.3 eV can differ, since a flatter band nearby can outweigh that state.", "The rest of the states lies in shells that aren't named, such as most elements' outer s, or in no orbital, as between the atoms. Most metals' empty p shells aren't projected on, so their neighbours' counts and shares take in part of that weight.", "These states are calculated without spin–orbit coupling, which would split Bi 6p.", "The remaining notes are on the crystal's structure and ground state.", "Without spin–orbit coupling, the gap in r²SCAN of a compound of Pb, Bi or Po can be far wider than the real one, as it is in PbTe and Bi₂Te₃.", "With spin–orbit coupling a gap in r²SCAN is usually too narrow, so it needn't be nearer the real one than the gap without."], "caution": "The crystal's structure or ground state is in some doubt; see the notes after the results.", "values": {"filled_shells": {"K 3p": {"electrons_per_atom": 6.0, "centre_eV": -10.76, "lower_mark_eV": -10.9, "upper_mark_eV": -10.6}, "Bi 6s": {"electrons_per_atom": 1.8, "centre_eV": -7.12, "lower_mark_eV": -8.9, "upper_mark_eV": -0.2}, "Bi 6p": {"electrons_per_atom": 1.0, "centre_eV": -3.73, "lower_mark_eV": -4.1, "upper_mark_eV": -2.6}, "F 2p": {"electrons_per_atom": 5.7, "centre_eV": -2.38, "lower_mark_eV": -3.8, "upper_mark_eV": -1.5}}, "shares_within_0.3_eV_of_the_valence_band_top_percent": {"F 2p": 72, "Bi 6s": 24, "Bi 6p": 2, "the rest": 2}, "shares_within_0.3_eV_of_the_conduction_band_bottom_percent": {"Bi 6p": 61, "F 2p": 13, "Bi 6s": 1, "the rest": 25}, "shares_of_the_highest_filled_state_percent": {"F 2p": 72, "Bi 6s": 25, "Bi 6p": 2, "the rest": 1}, "shares_of_the_lowest_empty_state_percent": {"Bi 6p": 59, "F 2p": 12, "the rest": 29}}, "structure": {"cell": {"a": 11.195, "b": 7.514, "c": 6.617}, "sites": [["K", "8d", 0.1689, 0.0022, 0.0078], ["Bi", "4c", 0.044, 0.25, 0.5682], ["F", "4c", 0.1713, 0.25, 0.3143], ["F", "4c", 0.2189, 0.25, 0.7256], ["F", "4c", 0.4933, 0.25, 0.5967], ["F", "8d", 0.0951, 0.5414, 0.6176]], "relaxed_in": "r²SCAN", "starting_structure": "a calculated one from the Materials Project"}, "ground_state": {"method": "r²SCAN", "program": "our DFT code", "energy_above_hull_meV_per_atom": 0, "magnetic_order": "none"}, "notes_on_the_results": {"notes": ["The highest energy at which K 3p holds most of the states is −10.53 eV, and the next band begins 1.50 eV above that.", "The remaining notes are on the crystal's structure and ground state.", "Learned potentials relaxed some other structures of this formula and put them higher, and DFT didn't calculate them, so one may still be lower.", "The ground state's band edges weren't searched for again with spin–orbit coupling, so its gap with that may be too wide."]}, "run_times": {"this_property": ["Our DFT code, r²SCAN single point with density of states (32 atoms, 48 k-points, 360-point k-mesh for the density of states): 61 s on 16 vCPUs (AMD EPYC)."]}}